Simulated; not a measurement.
{"formula": "Co(SCN)2", "space_group": "C2/m", "property": "Bader charges", "method": {"name": "r²SCAN+rVV10, with Bader's analysis of the density", "program": "our DFT code", "known_error": "In our tests on over 100 crystals, our DFT code's and VASP's mean charges of an element differed by 0.01 e in the median, and by about 0.3 e at most, in perchlorates, where our DFT code's match a calculation with all the electrons."}, "notes": ["A Bader charge is not an oxidation state: in a salt it's usually smaller, and in an alloy it also counts how the atoms share the space.", "Our own script averages the atoms' charges, and gives any maximum of the density on a bond between two like atoms of a non-metal or metalloid to those atoms.", "The remaining notes are on the crystal's structure and ground state.", "A real form can lie above another if it is made at high pressure or temperature. DFT can also misrank two forms, as r²SCAN puts rutile above anatase, and hcp Co above bcc.", "Without a U, the gap in r²SCAN+rVV10 of a compound with moments on an open d shell can be several times too narrow.", "r²SCAN+rVV10 can choose the wrong magnetic order, or give one to a crystal that really has none."], "caution": "The crystal's structure or ground state is in some doubt; see the notes after the results.", "structure": {"cell": {"a": 10.524, "b": 3.685, "c": 6.032, "beta": 105.55}, "sites": [["Co", "2a", 0, 0, 0], ["C", "4i", 0.2373, 0, 0.7856], ["N", "4i", 0.1363, 0, 0.8309], ["S", "4i", 0.3823, 0, 0.7325]], "relaxed_in": "r²SCAN+rVV10", "starting_structure": "a measured one from the Crystallography Open Database"}, "values": {"mean_charges_e": {"Co": 1.2, "C": 0.61, "N": -1.4, "S": 0.19}, "mean_basin_volumes_Å3": {"Co": 10.2, "C": 9.6, "N": 17.4, "S": 24.2}}, "ground_state": {"method": "r²SCAN+rVV10", "program": "our DFT code", "energy_above_hull_meV_per_atom": 366, "magnetic_order": "antiferromagnetic"}, "notes_on_the_results": {"notes": ["The remaining notes are on the crystal's structure and ground state.", "Started from a learned potential's guess instead, DFT relaxes the crystal into another form, with space group P-1 and 15.14 Å³ per atom, which is 9 meV per atom lower.", "Another structure of this formula, in space group C2/m too, with much the same sites but 7% smaller in volume, lies 6 meV per atom below the crystal."]}, "run_times": {"this_property": ["Our DFT code, r²SCAN+rVV10 single point with Bader charges (28 atoms, 120 k-points, spin-polarised): 2.1 min on 16 vCPUs (AMD EPYC)."]}}